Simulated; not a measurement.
{"formula": "C7H7N3O3", "space_group": "Pmn2_1", "property": "effective masses", "method": {"name": "r²SCAN+rVV10 without spin–orbit coupling or phonons, as the bare bands' conductivity masses, averaged over each edge's carriers at 300 K", "program": "The DFT code and BoltzTraP2 26.3.1"}, "notes": ["A carrier's mass is the harmonic mean over directions.", "The distance to the next band is the least at one k-point, among the states within 0.1 eV of the edge.", "A density-of-states mass gives the effective density of states at 300 K, and can lie under the conductivity mass where a band isn't parabolic.", "Values are capped at 50 mₑ. A heavier mass is only rough, and the interpolation's noise can make it far too light.", "Coordinates of k are in the reciprocal axes of the conventional cell.", "The remaining notes are on the crystal's structure and ground state.", "In a crystal of molecules, the gap in r²SCAN+rVV10 was typically 35 to 45% narrower than by G₀W₀ in our tests."], "values": {"electron_mass_mₑ": 7.3, "electron_masses_by_direction_mₑ": {"along c": 4.6, "along a": 10, "along b": 10}, "electron_density_of_states_mass_mₑ": 12, "effective_density_of_conduction_states_at_300_K_per_cm3": 1e+21, "conduction_bottom_at": "near k = (0, 0.33, 0)", "distance_to_the_next_conduction_band_eV": 0.0, "hole_mass_mₑ": 47, "hole_masses_by_direction_mₑ": {"along a": 16, "along b": "over 50", "along c": "over 50"}, "hole_density_of_states_mass_mₑ": 27, "effective_density_of_valence_states_at_300_K_per_cm3": 3.6e+21, "valence_top_at": "near k = (0, 0.33, 0)", "distance_to_the_next_valence_band_eV": 0.0}, "structure": {"cell": {"a": 8.126, "b": 7.027, "c": 6.656}, "sites": [["C", "2a", 0, 0.0507, 0], ["C", "2a", 0, 0.3454, 0.4524], ["C", "2a", 0, 0.4399, 0.2632], ["C", "4b", 0.1449, 0.2054, 0.7258], ["C", "4b", 0.1488, 0.2991, 0.5442], ["H", "2a", 0, 0.8993, 0.9631], ["H", "4b", 0.1105, 0.0876, 0.0835], ["H", "4b", 0.2554, 0.1644, 0.8069], ["H", "4b", 0.2653, 0.3344, 0.4751], ["O", "2a", 0, 0.8913, 0.4063], ["O", "4b", 0.134, 0.7536, 0.6487], ["N", "2a", 0, 0.1594, 0.8112], ["N", "2a", 0, 0.5144, 0.1086], ["N", "2a", 0, 0.7988, 0.5685]], "relaxed_in": "r²SCAN+rVV10", "starting_structure": "a measured one from the Crystallography Open Database"}, "ground_state": {"method": "r²SCAN+rVV10", "program": "dft", "energy_above_hull_meV_per_atom": 460, "magnetic_order": "none"}, "notes_on_the_results": {"notes": ["Holes, whose edge lies at a point near k = (0, 0.33, 0): 16.5 mₑ along a, 560 along b and 770 along c, with a harmonic mean of 47.1. Their density-of-states mass, with all bands and valleys, is 27.2 mₑ. At the edge's own wavevector, the next band lies 0.01 eV lower. Among the states within 0.1 eV of the edge, that vertical distance falls to zero.", "The remaining notes are on the crystal's structure and ground state.", "Its volume ends 5% smaller than in the measured structure from which it began. The calculation leaves out thermal and zero-point expansion."], "on_the_method": {"known_error": "We have no test on crystals of molecules or on bands as narrow as its electrons' and holes', whose masses depend strongly on the functional, and whose real carriers often hop as small polarons."}}, "run_times": {"this_property": ["r²SCAN+rVV10 single point with band energies, 6 runs (40 atoms, 36 k-points): from 6 s (bands at 1 k-point) to 33 s (bands at 320 k-points) on 16 vCPUs (AMD EPYC), summing to 2.1 min.", "BoltzTraP2, band interpolation and Boltzmann transport (40 atoms, 4 bands, 370 irreducible k-points): 3 s on 4 vCPUs (Intel Xeon).", "Together these used 34 vCPU-minutes."]}}